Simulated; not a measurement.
{"formula": "TbCrTeO6", "space_group": "P-31c", "property": "magnetic ordering temperature, exchange couplings and magnons", "method": {"name": "r²SCAN+U (U = 1 eV on Cr) fit to collinear orders' energies, with a classical Monte Carlo", "program": "Our DFT code and UppASD 6.0.2", "known_error": "On oxides and fluorides with a U it was mostly too low, and came within a quarter of the measured ordering temperature for 7 of 9 in our first test but only 1 of 11 in a second, where it gave 0.1 to 2 times the measured one, and it was far too high for a ferromagnetic iodide."}, "notes": ["These values belong to the calculated collinear order, which may well not be the real one, and another order would have others.", "The couplings are from the energies of collinear orders, with the relaxed crystal held. 10 runs were made, in cells of up to 36 atoms. The k-meshes have 24 to 48 points.", "The model leaves out anisotropy, which can hold a collinear order against a small gain.", "The Curie–Weiss temperature is much rougher than an ordering temperature, and can have the wrong sign where couplings compete.", "A coupling's neighbours are the number of such pairs that an atom of its first site has, on average.", "With the same couplings, quantum spins S would have mean-field and Curie–Weiss temperatures (S + 1)/S times as large as these classical ones.", "With a U the couplings and magnons may still be too strong. Classical spins order too low, which can hide that in the temperature.", "The values leave out spin–orbit coupling.", "The remaining notes are on the crystal's structure and ground state.", "Tb is calculated as trivalent, with its 4f electrons held in the core, so their moment and levels are left out. Its PAW file is pslibrary's, regenerated with an added f projector that was set by agreement with VASP.", "Tb's filled 4f level can really lie above the anions' bands, and narrow the gap greatly.", "In our tests on oxides, the gap in r²SCAN with a U missed measured ones by 0.5 eV on average, and was about as often too wide as too narrow.", "The ground state's values with spin–orbit coupling are our DFT code's without it, plus the changes that VASP finds in r²SCAN+U, since our DFT code can't add it with our PAW files that hold 4f electrons in the core.", "r²SCAN+U can choose the wrong magnetic order, or give one to a crystal that really has none."], "caution": "Some of these results are doubtful; see the notes after them.", "values": {"neel_temperature_without_4f_moments_K": null, "mean_field_temperature_without_4f_moments_K": null, "curie_weiss_temperature_without_4f_moments_K": -30, "model_keeps_the_order": false, "magnon_bandwidth_meV": null, "mean_spins_with_what_they_induce_μB": {"Cr": 3.0}, "chief_couplings": [{"pair": "Cr–Cr", "distance_Å": 5.13, "neighbours": 6, "spins": "67% opposed", "J_meV": -1.34}, {"pair": "Cr–Cr", "distance_Å": 5.72, "neighbours": 6, "spins": "33% opposed", "J_meV": 0.04}, {"pair": "Cr–Cr", "distance_Å": 7.68, "neighbours": 6, "spins": "opposed", "J_meV": -0.01}]}, "structure": {"cell": {"a": 5.125, "c": 9.782}, "sites": [["Tb", "2b", 0, 0, 0], ["Cr", "2c", "1/3", "2/3", 0.25], ["Te", "2d", "2/3", "1/3", 0.25], ["O", "12i", 0.009, 0.3665, 0.6407]], "relaxed_in": "r²SCAN+U (U = 1 eV on Cr)", "starting_structure": "a calculated one from the Materials Project"}, "ground_state": {"method": "r²SCAN+U", "program": "our DFT code", "energy_above_hull_meV_per_atom": 0, "magnetic_order_without_4f_moments": "antiferromagnetic"}, "notes_on_the_results": {"notes": ["They are fitted to E = −Σ J e·e over pairs of unit vectors, so a positive J favours parallel spins. There are 3 couplings, out to 7.7 Å, which take in those of longer bonds. The fit misses the energies by 0.00 meV per spin, where those energies span 5.5 meV per spin. The 4f spins of Tb are left out, since those electrons are held in the core. So these results are for the other spins alone. In the real crystal the 4f spins couple to those, which can change the order, its temperature and its magnons, most where the other spins' own couplings are weak.", "All of one atom's couplings add up to: Cr +2.81 meV. In such a sum each counts as positive where it favours this order. In the model, parallel spins lie 5.3 meV per spin above this order, with the structure held.", "Cooled in UppASD, the model ends in a spiral or canted state, 0.61 meV per spin below this order. That gain is 30.3% of the cooled state's energy. In that state the Cr–Cr pairs at 5.13 Å that are parallel in this order have a mean cosine of −0.50, and the Cr–Cr pairs at 5.13 Å that are opposed in this order have a mean cosine of −0.50.", "In a classical Monte Carlo (UppASD) the cooled state orders at 2.7 K, against 16 K in mean field. Since that state isn't the collinear order that was calculated, neither of its temperatures is given as a value. In two directions or three the order has next to no stiffness against a slow twist, since its couplings are weak there, or cancel. The Monte Carlo's figure then rests on what little holds the order together, and on the shape of the sample that was simulated, so it isn't given as a value. Whether and where the real crystal orders would also depend on quantum fluctuations and on the anisotropy, which is left out.", "The remaining notes are on the crystal's structure and ground state.", "Learned potentials relaxed some other structures of this formula and put them higher, and DFT didn't calculate them, so one may still be lower."]}, "run_times": {"this_property": ["Our DFT code, r²SCAN+U single point, 8 runs (36 atoms, spin-polarised): from 11 s to 21 s (both of those: 24 k-points) on 16 vCPUs (AMD EPYC), summing to 2.1 min.", "Our DFT code, r²SCAN+U single point, 2 runs (18 atoms, 48 k-points, spin-polarised): 21 to 23 s each on 4 vCPUs (AMD EPYC).", "UppASD, classical Heisenberg Monte Carlo temperature scan with the model's ground state (4 spins and 36 couplings per cell, supercells of some thousands of spins): 40 s on 16 vCPUs (AMD EPYC).", "Together these used 48 vCPU-minutes."]}}